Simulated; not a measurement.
{"formula": "Ag2Mn(BO3)2", "space_group": "R-3", "property": "band gap and magnetic moments under pressure", "method": {"name": "r²SCAN+U (U = 1.7 eV on Mn), from cells of slightly less and more volume with the shape and atoms relaxed, at 0 K", "program": "dft", "known_error": "In our tests of r²SCAN on nine mostly stiff crystals without moments, the gap's dE/d ln V was on average 1.0 eV from the measured one and its dE/dP 7 meV per GPa, though a soft crystal's error per GPa can be many times that, and those tests say nothing of a magnet's slopes."}, "notes": ["The remaining notes are on the crystal's structure and ground state.", "In our tests on oxides, the gap in r²SCAN with a U missed measured ones by 0.5 eV on average, and was about as often too wide as too narrow.", "r²SCAN+U can choose the wrong magnetic order, or give one to a crystal that really has none."], "caution": "Some of these results are doubtful; see the notes after them.", "values": {"gap_slope_with_pressure_meV_per_GPa": 7.3, "gap_slope_with_log_volume_eV": -0.92, "least_direct_gap_slope_with_log_volume_eV": -0.72, "log_moment_slope_with_log_volume": 0.49, "hydrostatic_bulk_modulus_GPa": 127}, "structure": {"cell": {"a": 4.819, "c": 17.269}, "sites": [["Ag", "6c", 0, 0, 0.1908], ["Mn", "3a", 0, 0, 0], ["B", "6c", 0, 0, 0.3938], ["O", "18f", 0.0221, 0.4165, 0.2689]], "relaxed_in": "r²SCAN+U (U = 1.7 eV on Mn)", "starting_structure": "a calculated one from the Open Quantum Materials Database"}, "ground_state": {"method": "r²SCAN+U", "program": "dft", "energy_above_hull_meV_per_atom": 45, "band_gap_eV": 1.6, "magnetic_order": "antiferromagnetic"}, "notes_on_the_results": {"notes": ["With 2% less and more volume (steps of 0.02 in ln V), and the shape and atoms relaxed, in the same magnetic order, the pressure changes by +2.69 and −2.38 GPa, which is a bulk modulus of 127 GPa. Each 1% of volume changes a by 0.22% and c by 0.55%.", "The r²SCAN+U gap changes by +18 meV when squeezed and by −19 meV when stretched, so dE/d ln V is −0.92 eV and dE/dP is 7.3 meV per GPa.", "The least direct gap changes by +14 meV when squeezed and by −15 meV when stretched, so its dE/d ln V is −0.72 eV and its dE/dP is 5.6 meV per GPa.", "The integral of the spin density's size, which is 0.32 μB per atom, changes by −0.96% when squeezed and by +0.98% when stretched, so d ln m/d ln V is 0.49.", "A slope of under 1 eV in the volume is within the method's error, so even its sign is unsure.", "The remaining notes are on the crystal's structure and ground state.", "The crystal's relaxation began in space group P-1 with 11 atoms in the primitive cell, and ended within 0.03 Å of the higher symmetry of space group R-3."]}, "run_times": {"this_property": ["r²SCAN+U relaxation in a fixed cell, 9 runs (22 atoms, 192 k-points, spin-polarised): from 32 s (3 steps) to 2.3 min (5 steps) on 16 vCPUs (AMD EPYC), summing to 8.9 min.", "r²SCAN+U single point with band energies, 3 runs (22 atoms, 192 k-points, spin-polarised): from 23 s (bands at 55 k-points) to 39 s (bands at 67 k-points) on 16 vCPUs (AMD EPYC), summing to 88 s.", "Together these used 2.8 vCPU-hours."]}}